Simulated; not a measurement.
{"formula": "Rb5AuH4", "space_group": "C2/m", "property": "electric field gradients and quadrupole couplings", "method": {"name": "r²SCAN+rVV10", "program": "dft", "known_error": "These runs use's own PAW data, which differ from the ground state's."}, "notes": ["The gradients are for atoms at rest. Vzz is the tensor's principal value of largest size. A coupling is the size of eQVzz/h, for the isotope's tabulated quadrupole moment Q (Stone, IAEA, INDC(NDS)-0833, 2021). A site's number counts its element's sites in the structure's order.", "Spin–orbit coupling is left out, which can move the gradients at and beside Au. In our tests it moved some heavy elements' by next to nothing, and Bi's in Bi₂Se₃ by over half.", "Our tests had no ²H.", "The remaining notes are on the crystal's structure and ground state.", "The gap in r²SCAN+rVV10 is typically 20 to 30% too narrow, by our tests."], "caution": "Some of these results are doubtful; see the notes after them.", "values": {"sites": {"Rb1": {"Vzz_1e21_V_per_m2": 0.7, "asymmetry": 0.24, "isotope": "87Rb", "quadrupole_coupling_size_MHz": 2.25, "highest_NQR_line_MHz": 1.14}, "Rb2": {"Vzz_1e21_V_per_m2": 0.84, "asymmetry": 0.87, "isotope": "87Rb", "quadrupole_coupling_size_MHz": 2.72, "highest_NQR_line_MHz": 1.52}, "Rb3": {"Vzz_1e21_V_per_m2": 2.26, "asymmetry": 0.43, "isotope": "87Rb", "quadrupole_coupling_size_MHz": 7.3, "highest_NQR_line_MHz": 3.76}, "Au": {"Vzz_1e21_V_per_m2": -3.74, "asymmetry": 0.68, "Vzz_axis": "along b", "isotope": "197Au", "quadrupole_coupling_size_MHz": 49.5, "highest_NQR_line_MHz": 26.6}, "H1": {"Vzz_1e21_V_per_m2": -0.037, "asymmetry": 0.43, "isotope": "2H", "quadrupole_coupling_size_MHz": 0.0025, "highest_NQR_line_MHz": 0.0022}, "H2": {"Vzz_1e21_V_per_m2": 0.015, "asymmetry": 0.73, "isotope": "2H", "quadrupole_coupling_size_MHz": 0.001, "highest_NQR_line_MHz": 0.001}}}, "structure": {"cell": {"a": 14.436, "b": 4.307, "c": 10.807, "beta": 119.31}, "sites": [["Rb", "2a", 0, 0, 0], ["Rb", "4i", 0.2072, 0, 0.8194], ["Rb", "4i", 0.386, 0, 0.6202], ["Au", "2c", 0, 0, 0.5], ["H", "4i", 0.2007, 0, 0.2871], ["H", "4i", 0.4036, 0, 0.0961]], "relaxed_in": "r²SCAN+rVV10", "starting_structure": "a calculated one from the Alexandria database"}, "ground_state": {"method": "r²SCAN+rVV10", "program": "dft", "energy_above_hull_meV_per_atom": 43, "magnetic_order": "none"}, "notes_on_the_results": {"notes": ["By Löwdin's projections in the DFT code, Au's d orbitals hold 9.96 electrons, and dxy + dx²−y² − (dxz + dyz)/2 − dz² is 0.00, with z along the axis of Vzz. These counts move charge from anions to cations, so they compare only between sites with like neighbours, and to about 0.03 electron. A positive imbalance makes Vzz more positive, but uneven p orbitals, which aren't counted, often outweigh it.", "The gradient at Au is less sure than the known error says. Those of linear gold(I) were 11 to 38% too small, and those of square-planar gold(III) up to 1.9 mm/s off, most of all where the measured one is near zero.", "Where the asymmetry is near 1, Vzz's sign and axis say little."]}, "run_times": {"this_property": ["r²SCAN+rVV10 single point with electric field gradients (10 atoms, 144 k-points): 13 s on 4 vCPUs (Intel Xeon).", "r²SCAN+rVV10 single point (10 atoms, 144 k-points): 10 s on 16 vCPUs (Intel Xeon).", "Together these used 3.5 vCPU-minutes."]}}